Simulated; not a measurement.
{"formula": "Sr2Rh2Cu15", "space_group": "R-3m", "property": "plasma frequency and Fermi velocity", "method": {"name": "r²SCAN", "program": "The DFT code and BoltzTraP2 26.3.1", "known_error": "In our tests on 28 metals, its plasma frequencies missed the measured ones by 13% in the median and were mostly too high, most of all in the magnets Fe and FeSn, at 1.7 and 2.6 times the measured."}, "notes": ["BoltzTraP2 interpolated the bands from 663 irreducible k-points. The sums over the Fermi surface are at 300 K, without spin–orbit coupling. The plasma frequency is Drude's, unscreened. All electrons are taken to have one mean free path λ, which isn't calculated. Correlations that make electrons heavier are left out."], "structure": {"cell": {"a": 8.637, "c": 12.527}, "sites": [["Sr", "6c", 0, 0, 0.3425], ["Rh", "6c", 0, 0, 0.1006], ["Cu", "9d", 0.5, 0, 0.5], ["Cu", "18f", 0.2871, 0, 0], ["Cu", "18h", 0.1639, 0.8361, 0.1785]], "relaxed_in": "r²SCAN", "starting_structure": "a calculated one from the Alexandria database"}, "values": {"plasma_frequency_eV": 3.34, "rms_fermi_velocity_1e5_m_per_s": 3.48, "resistivity_times_mean_free_path_1e-16_ohm_m2": 17.4, "lowest_plasma_frequency_eV": 3.06, "highest_plasma_frequency_eV": 3.84, "resistivity_times_mean_free_path_along_best_axis_1e-16_ohm_m2": 13.8, "resistivity_times_mean_free_path_along_worst_axis_1e-16_ohm_m2": 20.0}, "ground_state": {"method": "r²SCAN", "program": "dft", "energy_above_hull_meV_per_atom": 54, "magnetic_order": "none"}, "notes_on_the_results": {"notes": ["The plasma frequency is 3.06 eV in the ab plane and 3.84 along c, with a root mean square of 3.34. On their own k-mesh, these sums have 0.50 states per eV and atom at the Fermi level.", "The resistivity times λ is 20.0 × 10⁻¹⁶ Ω m² in the ab plane and 13.8 along c, with a harmonic mean of 17.4."]}, "run_times": {"this_property": ["r²SCAN single point with band energies, 8 runs (19 atoms, 175 k-points): from 28 s (bands at 44 k-points) to 1.9 min (bands at 320 k-points) on 16 vCPUs (Intel Xeon), summing to 9.4 min.", "BoltzTraP2, band interpolation and Boltzmann transport, 4 runs (19 atoms, 7 bands): from 3 s (288 irreducible k-points) to 5 s (663 irreducible k-points) on 4 vCPUs (AMD EPYC), summing to 16 s.", "Together these used 2.5 vCPU-hours."]}}